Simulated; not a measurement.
{"formula": "Ca2ZnSn", "space_group": "Fm-3m", "property": "relaxed structure and formation energy", "method": {"name": "r²SCAN", "program": "dft", "known_error": "On alloys and other crystals with few anions or none in our tests, it missed measured formation enthalpies by 0.05 eV per atom and volumes by 1.5% on average. Its competing phases and elements may have used one too. Put on one zero, their energies agreed within 0.13 meV per atom in nine of ten, but about one magnetic run in fifty ended in another state."}, "notes": ["A learned potential took the relaxation's first steps, and DFT finished it. No distortion of lower symmetry was looked for, except any that an order of spins or orbitals brings, so the crystal may be unstable against one.", "The values with spin–orbit coupling rest on a further run, with no atom moved. All the others leave it out.", "The hull is built from a list of measured and predicted phases of these elements, in the same method. Most of those were relaxed by a learned potential and then loosely by DFT, which in a few left the potential's cell as it was.", "The formation energy is relative to fcc Ca, hcp Zn and grey Sn.", "Our list of phases has no other structure of this formula, so none was compared.", "The relaxed crystal is itself among the listed phases, one from the Materials Project.", "r²SCAN puts grey tin, the reference for Sn, about 0.1 eV per atom too far below white tin, the metal (against the real difference in Mehl et al., arXiv:2010.07168). So a metal's formation energy can be about 0.1 eV too high for each Sn atom, as our fit to measured intermetallics also finds, with a wide scatter. That changes its energy above the hull only where elemental Sn is a competing phase."], "caution": "Some of these results are doubtful; see the notes after them.", "structure": {"cell": {"a": 7.517}, "sites": [["Ca", "8c", 0.25, 0.25, 0.25], ["Zn", "4a", 0, 0, 0], ["Sn", "4b", 0.5, 0.5, 0.5]], "relaxed_in": "r²SCAN", "before_relaxation": {"source": "a calculated one from the Materials Project", "space_group": "Fm-3m", "cell": {"a": 7.602}, "sites": [["Ca", "8c", 0.25, 0.25, 0.25], ["Zn", "4a", 0, 0, 0], ["Sn", "4b", 0.5, 0.5, 0.5]]}}, "values": {"formation_energy_eV_per_atom": -0.554, "energy_above_hull_meV_per_atom": 65, "cohesive_energy_eV_per_atom": 2.78, "band_gap_eV": 0.0, "states_at_fermi_level_per_eV_per_atom": 0.18, "unenhanced_sommerfeld_coefficient_mJ_per_K2_per_mol_of_atoms": 0.42, "density_g_per_cm3": 4.13, "volume_Å3_per_atom": 26.54, "magnetic_order": "none", "formation_energy_with_spin_orbit_eV_per_atom": -0.554, "band_gap_with_spin_orbit_eV": 0.0, "states_at_fermi_level_with_spin_orbit_per_eV_per_atom": 0.17, "dimensions_of_bonding": 3, "is_polar": false, "nearest_neighbours_Å": {"Ca–Sn": 3.25, "Ca–Zn": 3.25}, "neighbours": {"Ca": "4 Zn at 3.25 Å, 4 Sn at 3.25 Å and 6 Ca at 3.76 Å", "Zn": "8 Ca at 3.25 Å [cube]", "Sn": "8 Ca at 3.25 Å [cube]"}, "shortest_distances_of_other_pairs_Å": {"Zn–Sn": 3.76}, "lowest_mixture_of_other_formulas": [{"formula": "Ca2Sn", "space_group": "Pnma", "share_of_atoms": 0.625, "formation_energy_eV_per_atom": -0.766, "structure_is_from": "the Materials Project"}, {"formula": "CaZn5", "space_group": "P6/mmm", "share_of_atoms": 0.25, "formation_energy_eV_per_atom": -0.263, "structure_is_from": "the Materials Project"}, {"formula": "CaZnSn", "space_group": "P6_3mc", "share_of_atoms": 0.125, "formation_energy_eV_per_atom": -0.59, "structure_is_from": "the Materials Project"}], "energy_above_that_mixture_meV_per_atom": 65}, "notes_on_the_results": {"notes": ["The states at the Fermi level are averaged over about 0.1 eV. Its bands overlap so little that this average may be what gives it most of them, so they and the Sommerfeld coefficient are only rough.", "No moments survive from a start with parallel spins.", "It has no gap, as the valence and conduction bands overlap, by at least 0.14 eV.", "With spin–orbit coupling it has no gap, as the valence and conduction bands overlap by at least 0.13 eV. Without it there is none, as they overlap by at least 0.14 eV. The two overlaps come from different k-points, so a change in them needn't all be the coupling's.", "Its bands, in r²SCAN, touch or overlap only slightly, and that functional can close a real gap."]}, "run_times": {"relaxation_and_ground_state": ["The learned potential PET-MAD, first guess at the structure, which DFT may not use (4 atoms): 10 s on 4 vCPUs (AMD EPYC).", "r²SCAN single point, 3 runs (4 atoms): from 5 s (7×7×7 k-mesh, light settings) to 7 s (5×5×5 k-mesh, spin-polarised) on 4 vCPUs (AMD EPYC), summing to 18 s.", "r²SCAN relaxation, 2 runs (4 atoms): 8 s (7×7×7 k-mesh, 4 steps) and 9 s (2,000 k-points, 2 steps) on 4 vCPUs (AMD EPYC).", "r²SCAN single point with band energies, 4 runs (4 atoms, 432 k-points): from 5 s (bands at 18 k-points) to 14 s (bands at 233 k-points) on 4 vCPUs (AMD EPYC), summing to 33 s.", "r²SCAN single point with density of states (4 atoms, 11×11×11 k-mesh): 7 s on 4 vCPUs (AMD EPYC).", "r²SCAN+SOC single point with density of states (4 atoms, 11×11×11 k-mesh): 5 s on 16 vCPUs (AMD EPYC).", "r²SCAN+SOC single point with band energies (4 atoms, 11×11×11 k-mesh, bands at 11 k-points): 8 s on 16 vCPUs (AMD EPYC).", "Together these used 9.1 vCPU-minutes."]}}